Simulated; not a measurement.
{"series": "dissociative adsorption, as the crystal changes (reaction: AlCl₃(g) → AlCl₂* + Cl*; face: (10-10); cover of the other sites: none; site: two bonded surface atoms)", "what_changes": "the crystal", "about": "These values are gathered from the members' own records, and the series may have further members that aren't given here. A pair of members is compared in the methods that have both. The methods disagree on it if two put it in opposite orders, each by more than any stated margin, and it's otherwise too close to tell if one is within that margin. Signs are counted likewise. A percentage is null where the mean size is within the margin. Agreement between methods doesn't show that they're right.", "quantities": [{"quantity": "the barrier from the lowest earlier minimum on the surface to the saddle, in eV", "methods_and_checks": ["Plane-wave PAW DFT on slabs in the DFT code, with no zero-point terms. A learned potential proposed the structures, r²SCAN+rVV10 converged them, and any other method is a single point on those. This sort of step missed our check against measurements. Against 3 measured activation energies of hydrides' and HCl's sticking on Si(001) and Ge(001), with zero-point terms added and the lowest of our mechanisms for each, r²SCAN+rVV10 was off by 0.33 eV on average (98% of their mean size), and too low in each. On the same structures the error was 0.26 eV (77%) in HSE06-D3(BJ), 0.21 eV (62%) in rev-vdW-DF2, 0.19 eV (57%) in RPBE. An apparent activation energy of sticking is only a rough measure of the saddle's energy from the gas. RPBE has no dispersion term, so can put a state that dispersion binds, as it does a large adsorbed molecule, far too high. The methods' agreement is therefore also counted without it."], "members": [{"member": "AlN, at two bonded surface atoms (bare Al and bare N)", "r²SCAN+rVV10": 0.24, "HSE06-D3(BJ)": 0.26, "rev-vdW-DF2": 0.24, "RPBE": 0.09, "ωB97M-V": 0.27}, {"member": "GaN, at two bonded surface atoms (bare Ga and bare N)", "note": "Its own record says why its value may be off, so it's left out here."}, {"member": "InN, at two bonded surface atoms (bare In and bare N)", "note": "Its own record lists a doubt. Its saddle is very loose, or another motion's.", "r²SCAN+rVV10": 0.53, "HSE06-D3(BJ)": 0.61, "rev-vdW-DF2": 0.49, "RPBE": 0.46}], "agreement": {"margin": 0.03, "all methods but RPBE": {"on_each_member's_sign": {"agree": 2, "disagree": 0}, "on_each_pair's_order": {"agree": 1, "disagree": 0}}, "all methods": {"on_each_member's_sign": {"agree": 2, "disagree": 0}, "on_each_pair's_order": {"agree": 1, "disagree": 0}}, "HSE06-D3(BJ) against r²SCAN+rVV10": {"on_each_member's_sign": {"agree": 2, "disagree": 0}, "on_each_pair's_order": {"agree": 1, "disagree": 0}, "mean_difference": 0.05, "mean_absolute_difference_as_percent_of_the_mean_size": 13.0, "mean_absolute_difference_in_changes_between_members_as_percent_of_their_mean_size": 20.7}, "rev-vdW-DF2 against r²SCAN+rVV10": {"on_each_member's_sign": {"agree": 2, "disagree": 0}, "on_each_pair's_order": {"agree": 1, "disagree": 0}, "mean_difference": -0.02, "mean_absolute_difference_as_percent_of_the_mean_size": 5.2, "mean_absolute_difference_in_changes_between_members_as_percent_of_their_mean_size": 13.8}, "RPBE against r²SCAN+rVV10": {"on_each_member's_sign": {"agree": 2, "disagree": 0}, "on_each_pair's_order": {"agree": 1, "disagree": 0}, "mean_difference": -0.11, "mean_absolute_difference_as_percent_of_the_mean_size": 28.6, "mean_absolute_difference_in_changes_between_members_as_percent_of_their_mean_size": 27.6}}}, {"quantity": "the largest rise on the whole way from the reactants to the products, any desorption included, in eV", "methods_and_checks": ["Plane-wave PAW DFT on slabs in the DFT code, with no zero-point terms. A learned potential proposed the structures, r²SCAN+rVV10 converged them, and any other method is a single point on those. This sort of step missed our check against measurements. Against 3 measured activation energies of hydrides' and HCl's sticking on Si(001) and Ge(001), with zero-point terms added and the lowest of our mechanisms for each, r²SCAN+rVV10 was off by 0.33 eV on average (98% of their mean size), and too low in each. On the same structures the error was 0.26 eV (77%) in HSE06-D3(BJ), 0.21 eV (62%) in rev-vdW-DF2, 0.19 eV (57%) in RPBE. An apparent activation energy of sticking is only a rough measure of the saddle's energy from the gas. RPBE has no dispersion term, so can put a state that dispersion binds, as it does a large adsorbed molecule, far too high. The methods' agreement is therefore also counted without it."], "members": [{"member": "AlN, at two bonded surface atoms (bare Al and bare N)", "r²SCAN+rVV10": 0.24, "HSE06-D3(BJ)": 0.26, "rev-vdW-DF2": 0.24, "RPBE": 0.09, "ωB97M-V": 0.27}, {"member": "GaN, at two bonded surface atoms (bare Ga and bare N)", "note": "Its own record says why its value may be off, so it's left out here."}, {"member": "InN, at two bonded surface atoms (bare In and bare N)", "note": "Its own record lists a doubt. Its saddle is very loose, or another motion's.", "r²SCAN+rVV10": 0.53, "HSE06-D3(BJ)": 0.61, "rev-vdW-DF2": 0.49, "RPBE": 0.46}], "agreement": {"margin": 0.03, "all methods but RPBE": {"on_each_member's_sign": {"agree": 2, "disagree": 0}, "on_each_pair's_order": {"agree": 1, "disagree": 0}}, "all methods": {"on_each_member's_sign": {"agree": 2, "disagree": 0}, "on_each_pair's_order": {"agree": 1, "disagree": 0}}, "HSE06-D3(BJ) against r²SCAN+rVV10": {"on_each_member's_sign": {"agree": 2, "disagree": 0}, "on_each_pair's_order": {"agree": 1, "disagree": 0}, "mean_difference": 0.05, "mean_absolute_difference_as_percent_of_the_mean_size": 13.0, "mean_absolute_difference_in_changes_between_members_as_percent_of_their_mean_size": 20.7}, "rev-vdW-DF2 against r²SCAN+rVV10": {"on_each_member's_sign": {"agree": 2, "disagree": 0}, "on_each_pair's_order": {"agree": 1, "disagree": 0}, "mean_difference": -0.02, "mean_absolute_difference_as_percent_of_the_mean_size": 5.2, "mean_absolute_difference_in_changes_between_members_as_percent_of_their_mean_size": 13.8}, "RPBE against r²SCAN+rVV10": {"on_each_member's_sign": {"agree": 2, "disagree": 0}, "on_each_pair's_order": {"agree": 1, "disagree": 0}, "mean_difference": -0.11, "mean_absolute_difference_as_percent_of_the_mean_size": 28.6, "mean_absolute_difference_in_changes_between_members_as_percent_of_their_mean_size": 27.6}}}, {"quantity": "the saddle's energy from the gas, in eV", "methods_and_checks": ["Plane-wave PAW DFT on slabs in the DFT code, with no zero-point terms. A learned potential proposed the structures, r²SCAN+rVV10 converged them, and any other method is a single point on those. This sort of step missed our check against measurements. Against 3 measured activation energies of hydrides' and HCl's sticking on Si(001) and Ge(001), with zero-point terms added and the lowest of our mechanisms for each, r²SCAN+rVV10 was off by 0.33 eV on average (98% of their mean size), and too low in each. On the same structures the error was 0.26 eV (77%) in HSE06-D3(BJ), 0.21 eV (62%) in rev-vdW-DF2, 0.19 eV (57%) in RPBE. An apparent activation energy of sticking is only a rough measure of the saddle's energy from the gas. RPBE has no dispersion term, so can put a state that dispersion binds, as it does a large adsorbed molecule, far too high. The methods' agreement is therefore also counted without it."], "members": [{"member": "AlN, at two bonded surface atoms (bare Al and bare N)", "r²SCAN+rVV10": -4.03, "HSE06-D3(BJ)": -4.39, "rev-vdW-DF2": -3.73, "RPBE": -2.77, "ωB97M-V": -4.13}, {"member": "GaN, at two bonded surface atoms (bare Ga and bare N)", "note": "Its own record says why its value may be off, so it's left out here."}, {"member": "InN, at two bonded surface atoms (bare In and bare N)", "note": "Its own record lists a doubt. Its saddle is very loose, or another motion's.", "r²SCAN+rVV10": -3.29, "HSE06-D3(BJ)": -3.46, "rev-vdW-DF2": -2.87, "RPBE": -1.93}], "agreement": {"margin": 0.03, "all methods but RPBE": {"on_each_member's_sign": {"agree": 2, "disagree": 0}, "on_each_pair's_order": {"agree": 1, "disagree": 0}}, "all methods": {"on_each_member's_sign": {"agree": 2, "disagree": 0}, "on_each_pair's_order": {"agree": 1, "disagree": 0}}, "HSE06-D3(BJ) against r²SCAN+rVV10": {"on_each_member's_sign": {"agree": 2, "disagree": 0}, "on_each_pair's_order": {"agree": 1, "disagree": 0}, "mean_difference": -0.265, "mean_absolute_difference_as_percent_of_the_mean_size": 7.2, "mean_absolute_difference_in_changes_between_members_as_percent_of_their_mean_size": 25.7}, "rev-vdW-DF2 against r²SCAN+rVV10": {"on_each_member's_sign": {"agree": 2, "disagree": 0}, "on_each_pair's_order": {"agree": 1, "disagree": 0}, "mean_difference": 0.36, "mean_absolute_difference_as_percent_of_the_mean_size": 9.8, "mean_absolute_difference_in_changes_between_members_as_percent_of_their_mean_size": 16.2}, "RPBE against r²SCAN+rVV10": {"on_each_member's_sign": {"agree": 2, "disagree": 0}, "on_each_pair's_order": {"agree": 1, "disagree": 0}, "mean_difference": 1.31, "mean_absolute_difference_as_percent_of_the_mean_size": 35.8, "mean_absolute_difference_in_changes_between_members_as_percent_of_their_mean_size": 13.5}}}, {"quantity": "the adsorption energy, in eV", "methods_and_checks": ["Plane-wave PAW DFT on slabs in the DFT code, with no zero-point terms. A learned potential proposed the structures, r²SCAN+rVV10 converged them, and any other method is a single point on those. This sort of step missed our check against measurements. Against 3 measured activation energies of hydrides' and HCl's sticking on Si(001) and Ge(001), with zero-point terms added and the lowest of our mechanisms for each, r²SCAN+rVV10 was off by 0.33 eV on average (98% of their mean size), and too low in each. On the same structures the error was 0.26 eV (77%) in HSE06-D3(BJ), 0.21 eV (62%) in rev-vdW-DF2, 0.19 eV (57%) in RPBE. An apparent activation energy of sticking is only a rough measure of the saddle's energy from the gas. RPBE has no dispersion term, so can put a state that dispersion binds, as it does a large adsorbed molecule, far too high. The methods' agreement is therefore also counted without it."], "members": [{"member": "AlN, at two bonded surface atoms (bare Al and bare N)", "r²SCAN+rVV10": -4.28, "HSE06-D3(BJ)": -4.66, "rev-vdW-DF2": -3.97, "RPBE": -2.86, "ωB97M-V": -4.4}, {"member": "GaN, at two bonded surface atoms (bare Ga and bare N)", "note": "Its own record lists a doubt. In its lowest product a fragment is also bonded to a further atom of the surface, and other members may have missed such a form. Its reaction energy is for the product in which AlCl₂ goes to the N atom and Cl to the Ga atom, and its other values are for a path on which AlCl₂ goes to the Ga atom and Cl to the N atom.", "r²SCAN+rVV10": -3.42, "HSE06-D3(BJ)": -3.7, "rev-vdW-DF2": -3.05, "RPBE": -2.01}, {"member": "InN, at two bonded surface atoms (bare In and bare N)", "note": "Its own record lists a doubt.", "r²SCAN+rVV10": -3.82, "HSE06-D3(BJ)": -4.07, "rev-vdW-DF2": -3.36, "RPBE": -2.39}], "agreement": {"margin": 0.03, "all methods but RPBE": {"on_each_member's_sign": {"agree": 3, "disagree": 0}, "on_each_pair's_order": {"agree": 3, "disagree": 0}}, "all methods": {"on_each_member's_sign": {"agree": 3, "disagree": 0}, "on_each_pair's_order": {"agree": 3, "disagree": 0}}, "HSE06-D3(BJ) against r²SCAN+rVV10": {"on_each_member's_sign": {"agree": 3, "disagree": 0}, "on_each_pair's_order": {"agree": 3, "disagree": 0}, "mean_difference": -0.303, "mean_absolute_difference_as_percent_of_the_mean_size": 7.9, "mean_absolute_difference_in_changes_between_members_as_percent_of_their_mean_size": 15.1}, "rev-vdW-DF2 against r²SCAN+rVV10": {"on_each_member's_sign": {"agree": 3, "disagree": 0}, "on_each_pair's_order": {"agree": 3, "disagree": 0}, "mean_difference": 0.38, "mean_absolute_difference_as_percent_of_the_mean_size": 9.9, "mean_absolute_difference_in_changes_between_members_as_percent_of_their_mean_size": 17.4}, "RPBE against r²SCAN+rVV10": {"on_each_member's_sign": {"agree": 3, "disagree": 0}, "on_each_pair's_order": {"agree": 3, "disagree": 0}, "mean_difference": 1.42, "mean_absolute_difference_as_percent_of_the_mean_size": 37.0, "mean_absolute_difference_in_changes_between_members_as_percent_of_their_mean_size": 2.3}}}, {"quantity": "the reaction energy, in eV", "methods_and_checks": ["Plane-wave PAW DFT on slabs in the DFT code, with no zero-point terms. A learned potential proposed the structures, r²SCAN+rVV10 converged them, and any other method is a single point on those. This sort of step missed our check against measurements. Against 3 measured activation energies of hydrides' and HCl's sticking on Si(001) and Ge(001), with zero-point terms added and the lowest of our mechanisms for each, r²SCAN+rVV10 was off by 0.33 eV on average (98% of their mean size), and too low in each. On the same structures the error was 0.26 eV (77%) in HSE06-D3(BJ), 0.21 eV (62%) in rev-vdW-DF2, 0.19 eV (57%) in RPBE. An apparent activation energy of sticking is only a rough measure of the saddle's energy from the gas. RPBE has no dispersion term, so can put a state that dispersion binds, as it does a large adsorbed molecule, far too high. The methods' agreement is therefore also counted without it."], "members": [{"member": "AlN, at two bonded surface atoms (bare Al and bare N)", "r²SCAN+rVV10": -4.38, "HSE06-D3(BJ)": -4.74, "rev-vdW-DF2": -4.07, "RPBE": -3.04, "ωB97M-V": -4.51}, {"member": "GaN, at two bonded surface atoms (bare Ga and bare N)", "note": "Its own record lists a doubt. In its lowest product a fragment is also bonded to a further atom of the surface, and other members may have missed such a form. Its reaction energy is for the product in which AlCl₂ goes to the N atom and Cl to the Ga atom, and its other values are for a path on which AlCl₂ goes to the Ga atom and Cl to the N atom.", "r²SCAN+rVV10": -3.56, "HSE06-D3(BJ)": -3.86, "rev-vdW-DF2": -3.21, "RPBE": -2.11}, {"member": "InN, at two bonded surface atoms (bare In and bare N)", "note": "Its own record lists a doubt.", "r²SCAN+rVV10": -4.19, "HSE06-D3(BJ)": -4.35, "rev-vdW-DF2": -3.7, "RPBE": -2.71}], "agreement": {"margin": 0.03, "all methods but RPBE": {"on_each_member's_sign": {"agree": 3, "disagree": 0}, "on_each_pair's_order": {"agree": 3, "disagree": 0}}, "all methods": {"on_each_member's_sign": {"agree": 3, "disagree": 0}, "on_each_pair's_order": {"agree": 3, "disagree": 0}}, "HSE06-D3(BJ) against r²SCAN+rVV10": {"on_each_member's_sign": {"agree": 3, "disagree": 0}, "on_each_pair's_order": {"agree": 3, "disagree": 0}, "mean_difference": -0.273, "mean_absolute_difference_as_percent_of_the_mean_size": 6.8, "mean_absolute_difference_in_changes_between_members_as_percent_of_their_mean_size": 24.4}, "rev-vdW-DF2 against r²SCAN+rVV10": {"on_each_member's_sign": {"agree": 3, "disagree": 0}, "on_each_pair's_order": {"agree": 3, "disagree": 0}, "mean_difference": 0.383, "mean_absolute_difference_as_percent_of_the_mean_size": 9.5, "mean_absolute_difference_in_changes_between_members_as_percent_of_their_mean_size": 22.0}, "RPBE against r²SCAN+rVV10": {"on_each_member's_sign": {"agree": 3, "disagree": 0}, "on_each_pair's_order": {"agree": 3, "disagree": 0}, "mean_difference": 1.42, "mean_absolute_difference_as_percent_of_the_mean_size": 35.2, "mean_absolute_difference_in_changes_between_members_as_percent_of_their_mean_size": 17.1}}}]}